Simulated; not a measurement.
{"formula": "Sc2ZrO", "space_group": "P6_3/mmc", "property": "surface energy and work function", "of": {"face": "(0 0 0 1)", "termination": "half a plane of O, with Sc at 1.30 Å beneath it as cut"}, "method": {"name": "r²SCAN on a slab", "program": "dft", "known_error": "In our r²SCAN tests on four faces of Fe and Ni, work functions were 0.25 to 1.0 eV too low, and Fe's mean surface energy matched measurement; other magnets' are untested."}, "notes": ["The slab was started in the crystal's magnetic order, and no other was tried at the face.", "The surface stress is rough: in our test on one face of a metal, it went from 0.8 to 1.9 N/m with the mesh and the thickness.", "The cut leaves half of one plane on each side, and a face that ends in a whole plane can have very different values.", "The cut breaks 34.2 Sc–O (2.25 Å) and 34.2 Sc–Sc (3.18 Å) bonds per nm², for the two new faces together.", "The slab is bare and stoichiometric. A learned potential (PET-OMat) chose its cut and starting positions, from which r²SCAN relaxed it. A reconstruction may have been missed, and no other thickness was tried."], "caution": "The crystal's structure or ground state is in some doubt; see the notes after the results.", "structure": {"cell": {"a": 3.184, "c": 15.862}, "sites": [["Sc", "4f", "1/3", "2/3", 0.582], ["Zr", "2c", "1/3", "2/3", 0.25], ["O", "2a", 0, 0, 0]], "relaxed_in": "r²SCAN", "starting_structure": "a calculated one from the Alexandria database", "slab": {"atoms": 16, "thickness_A": 15.9, "surface_cell": {"a": 3.18, "b": 5.52, "gamma": 90.0}}}, "values": {"surface_energy_J_per_m2": 1.47, "work_function_eV": 3.89, "tensile_surface_stress_averaged_over_directions_N_per_m": -2.0, "outer_atoms_move_out_from_slab_middle_A": {"O": -0.32}}, "ground_state": {"method": "r²SCAN", "program": "dft", "energy_above_hull_meV_per_atom": 33, "magnetic_order": "antiferromagnetic"}, "notes_on_the_results": {"notes": ["The remaining notes are on the crystal's structure and ground state.", "Only some starts reach its moments, and DFT often gives such a metal moments that the real one lacks, so this one's may not be real."]}, "run_times": {"this_property": ["The learned potential PET-OMat, first guess at the structure, which DFT may not use (8 atoms): 7 s on 4 vCPUs (AMD EPYC).", "The learned potential PET-OMat, screening and relaxations of candidate slabs, 4 runs (at most 96 atoms): from 27 s (1 face) to 2.8 min (14 faces) on 16 vCPUs, summing to 5.6 min.", "r²SCAN relaxation in a fixed cell, 4 runs (spin-polarised, cell with vacuum): from 2.0 min (16 atoms, 84 k-points, 6 steps) to 12 min (64 atoms, 18 k-points, 7 steps) on 16 vCPUs, summing to 27 min.", "r²SCAN single point, 8 runs (spin-polarised): from 96 s (16 atoms, 170 k-points, cell with vacuum) to 12 min (64 atoms, 36 k-points, cell with vacuum) on 16 vCPUs, summing to 35 min.", "Together these used 18 vCPU-hours.", "These runs were for 4 cuts of its faces together."]}}